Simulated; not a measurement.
{"formula": "K3AsSe4", "space_group": "Pnma", "property": "orbital make-up of the electronic states", "method": {"name": "r²SCAN+rVV10, with Löwdin's projections of the states", "program": "our DFT code", "known_error": "In our tests on 61 crystals, our DFT code and VASP agreed within 0.05 eV on a centre and 1 point on a share nine times in ten, but another choice of orbitals often changes a share by 10 to 60% of itself, and typically moves a centre by 0.1 eV, or by 0.3 for an early metal's d and 0.7 for a metal's p."}, "notes": ["Our DFT code projects the states on free atoms' orbitals, made orthogonal by Löwdin's method, and our own script averages over energy, so counts and shares are approximate.", "A shell's centre is the mean energy of the middle 80% of its filled states, over all its element's atoms, and its marks are the means around their 10% and 90% points. Its count includes its share of the bonds, so a formally empty shell has one too.", "Energies are from the valence-band top, and states are counted down to −17 eV. A shell may have gaps between its marks, so its centre is a mean and needn't be a level. Weight in a distant band can pull a mark far out, and the centre too.", "The shares of the highest filled and the lowest empty state are means over any states that are degenerate with them. Those within 0.3 eV can differ, since a flatter band nearby can outweigh that state.", "The rest of the states lies in shells that aren't named, such as most elements' outer s, or in no orbital, as between the atoms. Most metals' empty p shells aren't projected on, so their neighbours' counts and shares take in part of that weight.", "These states are calculated without spin–orbit coupling, which would split Se 4p.", "The remaining notes are on the crystal's structure and ground state.", "The gap in r²SCAN+rVV10 is typically 20 to 30% too narrow, by our tests."], "caution": "The crystal's structure or ground state is in some doubt; see the notes after the results.", "structure": {"cell": {"a": 9.366, "b": 10.914, "c": 9.734}, "sites": [["K", "4c", 0.1403, 0.25, 0.0861], ["K", "8d", 0.0627, 0.5449, 0.3057], ["As", "4c", 0.2216, 0.25, 0.5244], ["Se", "4c", 0.0031, 0.25, 0.4074], ["Se", "4c", 0.1797, 0.25, 0.7588], ["Se", "8d", 0.1513, 0.5738, 0.9689]], "relaxed_in": "r²SCAN+rVV10", "starting_structure": "a calculated one from the Materials Project"}, "values": {"filled_shells": {"K 3p": {"electrons_per_atom": 6.0, "centre_eV": -13.21, "lower_mark_eV": -13.6, "upper_mark_eV": -13.0}, "As 4s": {"electrons_per_atom": 1.5, "centre_eV": -12.1, "lower_mark_eV": -14.6, "upper_mark_eV": -8.5}, "As 4p": {"electrons_per_atom": 2.9, "centre_eV": null, "lower_mark_eV": null, "upper_mark_eV": -3.6}, "Se 4p": {"electrons_per_atom": 4.8, "centre_eV": -1.42, "lower_mark_eV": -4.4, "upper_mark_eV": -0.3}}, "shares_within_0.3_eV_of_the_valence_band_top_percent": {"Se 4p": 97, "As 4p": 1, "the rest": 3}, "shares_within_0.3_eV_of_the_conduction_band_bottom_percent": {"Se 4p": 66, "As 4s": 23, "As 4p": 1, "the rest": 10}, "shares_of_the_highest_filled_state_percent": {"Se 4p": 98, "As 4p": 1, "the rest": 2}, "shares_of_the_lowest_empty_state_percent": {"Se 4p": 59, "As 4s": 20, "the rest": 20}}, "ground_state": {"method": "r²SCAN+rVV10", "program": "our DFT code", "energy_above_hull_meV_per_atom": 0, "magnetic_order": "none"}, "notes_on_the_results": {"notes": ["Part of As 4p lies far down, among the s bands, which pull its lower mark down to −12.0 eV, and can pull its centre too, which comes out at −5.54 eV, so neither is given as a value.", "The highest energy at which K 3p holds most of the states is −12.98 eV, and the next band begins 0.80 eV above that.", "The remaining notes are on the crystal's structure and ground state.", "Learned potentials relaxed some other structures of this formula and put them higher, and DFT didn't calculate them, so one may still be lower."]}, "run_times": {"this_property": ["Our DFT code, r²SCAN+rVV10 single point with density of states (32 atoms, 3×3×3 k-mesh, 180-point k-mesh for the density of states): 1.8 min on 16 vCPUs (AMD EPYC)."]}}